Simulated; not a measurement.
{"formula": "Ca5Pt2", "space_group": "C2/c", "property": "a calculation that gave no result", "of": {"calculation": "a search for hops corrected by DFT", "settings": {"ion": "Ca", "by": "interstitial", "directions": 1}}, "method": {"name": "a search for hops corrected by DFT, for the crystal as relaxed in r²SCAN", "program": "UPET 0.3.1, and the DFT code"}, "structure": {"cell": {"a": 16.141, "b": 6.672, "c": 7.614, "beta": 97.49}, "sites": [["Ca", "4e", 0, 0.0713, 0.25], ["Ca", "8f", 0.0891, 0.3935, 0.9173], ["Ca", "8f", 0.2169, 0.078, 0.3223], ["Pt", "8f", 0.111, 0.2142, 0.5838]], "relaxed_in": "r²SCAN", "starting_structure": "a calculated one from the Materials Project"}, "ground_state": {"method": "r²SCAN", "program": "dft", "energy_above_hull_meV_per_atom": 0, "magnetic_order": "none"}, "notes_on_the_results": {"notes": ["No barrier is given for interstitial Ca, since one candidate hop's saddle wasn't reached or wasn't sought, and the learned potential's rough energy halfway along it, 0.35 eV in this supercell, leaves open that this hop gives a lower path, once 0.17 eV is allowed for that energy's error. The search ran in the learned potential PET-OMat, in a supercell of 56 atoms that repeats every 10.1 Å, with the crystal's lattice held. The interstitial is neutral, since the crystal is a metal. As the potential relaxes it in this supercell, without DFT, the interstitial can rest in several forms. Form A is spread out, with 3 Ca atoms off their sites in place of 2, whose sites span 3.59 Å. Form B, which is 0.19 eV higher, is a pair of Ca atoms 3.12 Å apart that share one Ca2 site. Form C, which is 0.23 eV higher, is at (0.08, 0.37, 0.21), with 3 Pt at 2.83 to 3.26 Å and 5 Ca at 2.94 to 3.38 Å. Form D, which is 0.27 eV higher, is at (0.19, 0.18, 0.01), with 2 Pt at 2.88 to 3.00 Å and 5 Ca at 3.06 to 3.55 Å. In r²SCAN, form A is the lowest, and form C is 0.24 eV higher, form B is 0.24 eV higher and form D is 0.28 eV higher. Energies are counted from the interstitial's lowest form, and the potential's values, in the same supercell, are in brackets. Those values, all of the potential's other figures below and the lengths of the hops come from structures that the potential relaxed and DFT didn't. The interstitial's hops calculated in r²SCAN are one from form C to form B, in which 2 atoms move, but not in step, by 1.84 and 1.24 Å, with its saddle at 0.23 eV (0.24); one from form B to form B, in which 3 atoms move together, by 2.73, 1.84 and 1.41 Å, at 0.23 eV (0.24); one from form C to form C, of 2.61 Å along [2 0 −1], at 0.23 eV (0.24); one from form C to form B, in which 2 atoms move, but not in step, by 3.16 and 1.41 Å, at 0.24 eV (0.24); one from form B to form B, in which 3 atoms move together, by 1.92, 1.84 and 1.41 Å, at 0.24 eV (0.24); one from form C to form B, of 1.41 Å, at 0.25 eV (0.25); one from form A to form B, in which 2 atoms move, but not in step, by 1.37 and 1.07 Å, at 0.25 eV (0.20); one from form B to form B, in which 3 atoms move, but not in step, by 1.84, 1.84 and 1.32 Å, at 0.25 eV (0.20); one from form C to form D, in which 2 atoms move together, by 2.23 and 2.17 Å, at 0.28 eV (0.27); one from form B to form D, in which 2 atoms move together, by 2.12 and 1.41 Å, at 0.28 eV (0.28). For the lowest interstitial, the form that is 0.24 eV higher, the form that is 0.24 eV higher, the form that is 0.28 eV higher, the saddle at 0.25 eV, the saddle at 0.25 eV, the saddle at 0.23 eV, the saddle at 0.28 eV, the saddle at 0.23 eV, the saddle at 0.25 eV, the saddle at 0.24 eV, the saddle at 0.28 eV, the saddle at 0.24 eV and the saddle at 0.23 eV, DFT's energy is that of a structure which the potential relaxed and DFT didn't. The potential's own energies, on structures that it relaxed and DFT didn't, give 0.24 eV in this supercell. Taken as they stand, DFT's give a path along c at 0.24 eV. That figure is at best an upper limit, and doesn't count as a value. Within one search, any second potential only recalculates the energies, with no atom moved, and its figures aren't given here."]}, "run_times": {"this_calculation": ["The learned potential PET-MAD, relaxations and nudged elastic bands for an interstitial's hops, then single points of the smaller cell in PET-OMat (57 atoms, at least 7 paths, minima and saddles relaxed again with 281 atoms): 12 min on 16 vCPUs (AMD EPYC).", "The learned potential PET-OMat, relaxations and nudged elastic bands for an interstitial's hops, then single points of the smaller cell in PET-MAD (57 atoms, at least 11 paths, minima and saddles relaxed again with 281 atoms): 7.3 min on 16 vCPUs (AMD EPYC).", "The learned potential PET-OMat, finite-difference Hessian to precondition DFT's steps, 14 runs (57 atoms): 19 to 32 s each on 4 vCPUs, summing to 6.1 min.", "r²SCAN single point, 14 runs (57 atoms, 36 k-points): 76 s to 2.6 min each on 16 vCPUs (AMD EPYC), summing to 29 min.", "Together these used 13 vCPU-hours."]}}